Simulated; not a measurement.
{"formula": "Ca2LaNi2", "space_group": "C2/c", "property": "optical response and colour of a metal", "method": {"name": "r²SCAN", "program": "dft", "known_error": "In our tests on 21 metals, its reflectance near 633 nm missed the measured one by 4 percentage points in the median, but by 19 to 28 in copper, TiN and AuAl₂, and in an earlier test by 38 in VN."}, "notes": ["The spectrum is that of independent particles, without local fields or spin–orbit coupling. The free electrons' damping isn't calculated, but taken as 0.1 eV. The transitions between bands are smeared by 0.1 eV, and their lifetimes, which would smooth peaks and dips, are left out.", "A reflectance is a flat surface's at normal incidence, and the colour is that of its mirror reflection in daylight. They and ε are means over polarisations. The film is free-standing and has that mean ε, and the sunlight is AM1.5G. The sphere is far smaller than the wavelength, and a value for a range is a mean over photon energy.", "r²SCAN misplaces the f levels of La, so the transitions from or to them are unreliable.", "The lowest plasmon is taken as the first energy at which ε₁ rises through zero with an ε₂ under 2, or under 5 if that zero is sharp. The strongest peak of energy loss can lie far higher. Over 8 eV ε₁ often grazes zero, so the plasmon can be many eV wide, and another zero could have counted. Its energy hasn't been tested against measurement."], "values": {"unscreened_plasma_energy_of_free_electrons_eV": 2.11, "least_unscreened_plasma_energy_over_polarisations_eV": 1.99, "polarisation_of_plasmon_and_onset": "none, as they are those of the mean ε", "lowest_plasmon_eV": 10.33, "interband_onset_eV": null, "reflectance_percent": {"450 nm": 50, "550 nm": 52, "633 nm": 55, "650 nm": 56}, "permittivity_at_633_nm": {"ε1": -4.4, "ε2": 16}, "interband_ε2": {"0.5 eV": 50, "0.75 eV": 44, "1 eV": 33, "1.25 eV": 25, "1.5 eV": 22, "2 eV": 15, "3 eV": 10, "5 eV": 3.3}, "plasmonic_quality_−ε1/ε2_at_633_nm": 0.28, "colour_CIELAB": {"L*": 77, "a*": 1, "b*": 1, "C*": 2}, "sunlight_absorbed_by_an_opaque_piece_percent": 43, "daylight_through_a_10_nm_film_percent": 31, "width_of_hyperbolic_range_eV": 0.0, "absorption_of_a_small_sphere_in_water_um2_per_um3": {"400 to 700 nm": 21, "700 to 1350 nm": 6.2}, "mean_interband_ε2_from_800_to_2500_nm": 34}, "structure": {"cell": {"a": 13.425, "b": 5.93, "c": 7.264, "beta": 116.82}, "sites": [["Ca", "8f", 0.2001, 0.0849, 0.2868], ["La", "4e", 0, 0.6396, 0.25], ["Ni", "8f", 0.0366, 0.1509, 0.4341]], "relaxed_in": "r²SCAN", "starting_structure": "a calculated one from the Alexandria database"}, "ground_state": {"method": "r²SCAN", "program": "dft", "energy_above_hull_meV_per_atom": 88, "magnetic_order": "none"}, "notes_on_the_results": {"notes": ["The free electrons' plasma energy is 2.11 eV (2.2 along b, 2.2 at 29° from c and 2.0 at 56° from a). The mean ε₁ first rises through zero at 0.48 eV, but with an ε₂ of 54 that is too damped to count as a plasmon. The lowest zero that is sharp, or has little loss, is the plasmon at 10.33 eV.", "The mean ε₂ of the transitions between bands is already over 1 at 0.3 eV, the lowest energy that is looked at, so no onset is given. A clear window, in which it stays under 1 just above the plasmon, is looked for only where the plasmon lies under 5 eV.", "At 633 nm, depending on the polarisation, the reflectance runs from 50 to 59%, a contrast of 9 points.", "The absorption of a small sphere of it in water has no strong, clear peak between 0.5 and 5 eV, but rises to 122 μm² per μm³ by 5 eV. The sphere's plasmon needs ε₁ near −3.5 and a small ε₂.", "From 5.78 eV to 6.33 eV, ε₁ is negative for one polarisation and positive for another, and that is the widest of several such stretches. But to count as hyperbolic it has to be larger in size than ε₂ in both, and no such range is 0.05 eV wide. Within that stretch it comes nearest at 5.96 eV, where ε is −1.6 + 2.8i at 19° from c and 0.27 + 2.8i at 45° from a."]}, "run_times": {"this_property": ["r²SCAN single point with independent-particle optics (10 atoms, 240 k-points, 60-point k-mesh for the optics, 204 bands, k·p interpolation between the k-points): 49 s on 16 vCPUs (Intel Xeon)."]}}